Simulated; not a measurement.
{"material": "amorphous Ga₀.₉Y₀.₁O₀.₉₁N₀.₃₉ on monolayer WSe₂", "family": "amorphous insulators on monolayer channels", "design": {"channel": "WSe2", "host": "Ga", "guest": "Y", "share": 0.1, "nitrogen": 0.3}, "what": "one periodic stack of amorphous Ga₀.₉Y₀.₁O₀.₉₁N₀.₃₉ and monolayer WSe₂, with two interfaces", "formula": "Ga58W12Y6H8N26O61Se24", "method": "A stack is periodic, with one perfect trigonal prismatic sheet of 12 formula units between the two faces of a film of the insulator. The film was melted and quenched alone by the learned potential PET-MAD, with every mass set to 25 u, and four hydrogens on each face, which extra anions balance (two H₂O in an oxide). Restraints kept it within 21 Å, the anions apart, and each hydrogen on an anion near its face. That potential, with D3's dispersion, laid the sheet on the film and set the stack's height. Then r²SCAN+rVV10 relaxed its atoms for up to about eight steps at Γ, and r²SCAN at one other k-point lined up the sheet and the film's middle by the potentials at their atoms. The insulator's edges are medians over 6 cells of the glass alone, which PET-MAD quenched and r²SCAN relaxed. They are from PBE0 with 1/ε∞ of exact exchange, in one snapshot of PET-MAD's zero-point and 300 K vibrations. The sheet is cut from the 2H crystal, as r²SCAN+rVV10 relaxes that. Its edges are the free sheet's in HSE06, each moved as spin–orbit coupling moves r²SCAN's. The code is our DFT code, but for the crystal, the spin–orbit shifts and the glass's ε∞, which are VASP's.", "check_against_measurements": {"summary": "This method failed its check, against 20 barriers for holes by photoemission on MoS₂ and WS₂ of one or more layers. A change of insulator was 1.31 eV off (root mean square), where 0.5 was allowed and predicting no change gives 1.28. The values were 1.0 eV off, and the worst, one each of TiO₂ and ZnO, 2.5 eV. Three changes of channel on silica were 0.95 eV off, against 0.57. Six conduction edges by internal photoemission were from 0.4 eV too low to 1.4 eV too high. These figures are from before hydrogen was tethered to the anions in the melt. The channel's gap, which the barrier for electrons subtracts, is unchecked, as are the density, the permittivity and the bonds.", "properties": {}}, "caveats": ["The barriers rest on the dipoles of the film's faces, which the potential and the assumed amount of hydrogen set, and the standard errors leave that out. The potential feels no long-range field, and nothing keeps a film unpolarised. So a stack's barriers are for the film's middle, between faces whose own can differ by 2 eV. An insulator that is grown on a sheet may meet it quite differently, and its screening of the sheet's gap isn't included.", "A stack has a gap if r²SCAN gives it over 0.3 eV at its one k-point. The others are averaged in, and the mean is unsound if they are the majority.", "By our own rule, a cell is partly crystallised if its cations' strongest Bragg peak is over half a perfect crystal's. Glassy ones have 0.15 to 0.4 of it, and some lie between.", "The hybrid's gaps of these glasses can miss those of real films by about 2 eV either way. Silica's is 9.9 eV against a measured 8.9 (Afanas'ev and Stesmans, 2000).", "The quick quench leaves defects in some films, such as molecules of water, or silicon with under four anions."], "this_stack": {"electron_barrier_ev": -0.081, "hole_barrier_ev": 1.85, "r2scan_gap_at_one_k_point_ev": 1.969}, "mean_of_all_stacks": {"electron_barrier_ev": -0.266, "hole_barrier_ev": 2.03, "percent_with_a_gap": 93.75}, "partly_crystallised": false, "strongest_bragg_peak_of_the_cations": 0.204, "closest_pair_across_without_hydrogen": {"atoms": "Se–N", "angstrom": 3.12}, "hydrogens_on_no_anion": 0, "oxygens_with_two_or_more_hydrogens": 0, "quench_ps": 15.9, "structure_from_learned_potential": {"lattice_angstrom": [[11.424, 0.0, 0.0], [-5.712, 9.894, 0.0], [0.0, 0.0, 26.737]], "sites_fractional": [["W", 0.1872, 0.6675, 0.0599], ["Se", 0.8525, 0.3328, 0.998], ["Se", 0.8529, 0.3334, 0.1226], ["W", 0.3529, 0.0004, 0.0598], ["Se", 0.0198, 0.6641, 0.9981], ["Se", 0.0202, 0.6675, 0.1219], ["W", 0.1863, 0.1674, 0.0598], ["Se", 0.8517, 0.8338, 0.998], ["Se", 0.8561, 0.8346, 0.1186], ["W", 0.3526, 0.5002, 0.06], ["Se", 0.0206, 0.1685, 0.9971], ["Se", 0.0196, 0.1675, 0.1221], ["W", 0.5192, 0.8338, 0.0599], ["Se", 0.1864, 0.5004, 0.9976], ["Se", 0.1862, 0.501, 0.1221], ["W", 0.5194, 0.3337, 0.0599], ["Se", 0.1878, 0.0018, 0.997], ["Se", 0.1866, 0.0007, 0.1221], ["W", 0.6843, 0.6649, 0.0593], ["Se", 0.3531, 0.334, 0.9976], ["Se", 0.3525, 0.3336, 0.1223], ["W", 0.8539, 0.0033, 0.0591], ["Se", 0.5188, 0.6669, 0.9974], ["Se", 0.5195, 0.6672, 0.1221], ["W", 0.686, 0.1671, 0.0602], ["Se", 0.3532, 0.834, 0.9974], ["Se", 0.3532, 0.8343, 0.1222], ["W", 0.8523, 0.4994, 0.0602], ["Se", 0.5199, 0.1671, 0.9976], ["Se", 0.5192, 0.1668, 0.1222], ["W", 0.023, 0.8343, 0.059], ["Se", 0.6866, 0.4996, 0.9973], ["Se", 0.6859, 0.5005, 0.1223], ["W", 0.0196, 0.3338, 0.06], ["Se", 0.6856, 0.0009, 0.9974], ["Se", 0.6868, 0.0003, 0.1219], ["Ga", 0.5425, 0.4526, 0.5129], ["N", 0.0984, 0.9438, 0.7997], ["Ga", 0.2487, 0.1951, 0.3759], ["O", 0.7227, 0.1687, 0.4733], ["Ga", 0.1415, 0.8759, 0.8601], ["Ga", 0.8518, 0.6791, 0.4876], ["Ga", 0.7251, 0.3097, 0.5065], ["N", 0.0144, 0.215, 0.3237], ["O", 0.6788, 0.5885, 0.8604], ["Ga", 0.515, 0.2186, 0.5825], ["N", 0.5052, 0.6877, 0.3892], ["Ga", 0.4401, 0.1486, 0.4586], ["O", 0.8992, 0.777, 0.6677], ["O", 0.0211, 0.7082, 0.5062], ["Ga", 0.1561, 0.4663, 0.6076], ["Ga", 0.0387, 0.5281, 0.8279], ["Ga", 0.7113, 0.0922, 0.8048], ["N", 0.7128, 0.3119, 0.3761], ["Ga", 0.111, 0.3617, 0.3697], ["O", 0.3536, 0.8266, 0.3581], ["O", 0.8939, 0.5564, 0.6244], ["O", 0.8548, 0.3559, 0.271], ["Ga", 0.4737, 0.9517, 0.5077], ["O", 0.4282, 0.1214, 0.6385], ["N", 0.415, 0.4876, 0.484], ["N", 0.1619, 0.0075, 0.5019], ["Ga", 0.5331, 0.1886, 0.3478], ["N", 0.584, 0.3364, 0.473], ["O", 0.5778, 0.8496, 0.305], ["O", 0.6532, 0.6861, 0.7413], ["N", 0.0793, 0.2332, 0.5065], ["O", 0.1758, 0.5064, 0.541], ["Ga", 0.2659, 0.9267, 0.3714], ["N", 0.7435, 0.8193, 0.2259], ["O", 0.1653, 0.4193, 0.7226], ["O", 0.1154, 0.2036, 0.7648], ["N", 0.7024, 0.34, 0.5757], ["Ga", 0.8405, 0.3657, 0.6221], ["Ga", 0.2547, 0.0541, 0.7608], ["O", 0.4692, 0.1068, 0.5281], ["Ga", 0.9087, 0.9316, 0.2653], ["O", 0.8314, 0.5932, 0.3213], ["Ga", 0.1687, 0.8611, 0.5341], ["Y", 0.0359, 0.5873, 0.4437], ["O", 0.8921, 0.1383, 0.8099], ["Ga", 0.2362, 0.3411, 0.4746], ["O", 0.5802, 0.0511, 0.8504], ["N", 0.2853, 0.2269, 0.3047], ["Ga", 0.3004, 0.5141, 0.7768], ["Ga", 0.5669, 0.8558, 0.6284], ["N", 0.9597, 0.438, 0.762], ["O", 0.634, 0.9704, 0.7502], ["O", 0.5248, 0.964, 0.2269], ["O", 0.6912, 0.8306, 0.6655], ["N", 0.8251, 0.8527, 0.3347], ["O", 0.7475, 0.301, 0.6808], ["O", 0.1628, 0.0362, 0.6973], ["Ga", 0.6787, 0.5892, 0.7903], ["O", 0.5683, 0.8662, 0.4832], ["O", 0.4416, 0.9874, 0.4431], ["Ga", 0.4423, 0.5103, 0.4127], ["Ga", 0.7753, 0.3747, 0.7456], ["O", 0.1732, 0.1368, 0.6052], ["Ga", 0.437, 0.9099, 0.2885], ["O", 0.9888, 0.3844, 0.4066], ["O", 0.0808, 0.0792, 0.2383], ["O", 0.1536, 0.4487, 0.8237], ["O", 0.5793, 0.32, 0.2951], ["N", 0.3666, 0.1263, 0.3907], ["Ga", 0.7126, 0.6818, 0.6765], ["Ga", 0.6221, 0.7278, 0.3319], ["Y", 0.5715, 0.0888, 0.6917], ["Ga", 0.1987, 0.0351, 0.2756], ["N", 0.8962, 0.4817, 0.8727], ["O", 0.2475, 0.6306, 0.4416], ["O", 0.6582, 0.2024, 0.7699], ["N", 0.4221, 0.8592, 0.6614], ["O", 0.1612, 0.6049, 0.6436], ["O", 0.4571, 0.3454, 0.5717], ["N", 0.9657, 0.3104, 0.6016], ["Ga", 0.4597, 0.3482, 0.7556], ["O", 0.4418, 0.4868, 0.7864], ["Ga", 0.0293, 0.3086, 0.7784], ["Ga", 0.8725, 0.6317, 0.8703], ["N", 0.4934, 0.5621, 0.2868], ["O", 0.9153, 0.4195, 0.5002], ["Ga", 0.6546, 0.9275, 0.2429], ["Ga", 0.0564, 0.93, 0.4427], ["O", 0.6847, 0.0481, 0.6251], ["Ga", 0.4674, 0.3875, 0.3086], ["O", 0.8918, 0.0075, 0.5653], ["Ga", 0.4405, 0.4189, 0.631], ["Ga", 0.314, 0.5505, 0.2753], ["O", 0.6537, 0.4427, 0.7521], ["Ga", 0.0838, 0.0926, 0.5421], ["O", 0.8313, 0.5765, 0.432], ["N", 0.3919, 0.1982, 0.7951], ["N", 0.7097, 0.615, 0.5344], ["O", 0.2902, 0.4354, 0.6287], ["N", 0.9809, 0.8066, 0.8959], ["Y", 0.3709, 0.6594, 0.5115], ["O", 0.5386, 0.4459, 0.3767], ["Ga", 0.4773, 0.1046, 0.8163], ["Ga", 0.8805, 0.2215, 0.2845], ["O", 0.5616, 0.0527, 0.3326], ["Ga", 0.2404, 0.035, 0.6326], ["Ga", 0.7007, 0.867, 0.7344], ["Y", 0.5733, 0.9311, 0.3973], ["Ga", 0.9145, 0.0369, 0.3628], ["O", 0.3039, 0.9679, 0.2979], ["O", 0.0332, 0.8717, 0.2841], ["O", 0.8784, 0.9232, 0.7492], ["N", 0.2556, 0.3535, 0.4034], ["Ga", 0.1478, 0.2471, 0.2709], ["O", 0.2073, 0.4041, 0.2378], ["Ga", 0.0342, 0.7619, 0.7716], ["O", 0.391, 0.3243, 0.6909], ["Ga", 0.9996, 0.0433, 0.795], ["O", 0.8311, 0.0645, 0.2521], ["Y", 0.726, 0.8446, 0.523], ["Ga", 0.944, 0.766, 0.3424], ["O", 0.794, 0.0765, 0.3924], ["O", 0.326, 0.9867, 0.8698], ["N", 0.3152, 0.8171, 0.5405], ["Ga", 0.7727, 0.4162, 0.3134], ["Ga", 0.811, 0.2421, 0.4131], ["O", 0.873, 0.8446, 0.467], ["O", 0.8651, 0.6593, 0.7987], ["Ga", 0.2901, 0.7961, 0.611], ["O", 0.9528, 0.0965, 0.6692], ["Ga", 0.6727, 0.429, 0.4125], ["Ga", 0.3152, 0.8142, 0.7213], ["O", 0.2951, 0.6629, 0.753], ["O", 0.5417, 0.7539, 0.5733], ["Ga", 0.0082, 0.3409, 0.5273], ["O", 0.1245, 0.7196, 0.8229], ["O", 0.3212, 0.7125, 0.2578], ["N", 0.0837, 0.8144, 0.3949], ["Ga", 0.3267, 0.6633, 0.38], ["O", 0.6269, 0.5345, 0.6385], ["Ga", 0.8683, 0.1135, 0.613], ["O", 0.219, 0.5263, 0.3358], ["O", 0.07, 0.0629, 0.3961], ["N", 0.1569, 0.8557, 0.609], ["N", 0.1107, 0.7303, 0.7144], ["Ga", 0.9691, 0.9531, 0.6881], ["Y", 0.1711, 0.2532, 0.6804], ["Ga", 0.1147, 0.5575, 0.7167], ["Ga", 0.0275, 0.7188, 0.6511], ["O", 0.3776, 0.9826, 0.7498], ["Ga", 0.7424, 0.5262, 0.587], ["H", 0.2297, 0.692, 0.2517], ["H", 0.7008, 0.7206, 0.2356], ["H", 0.527, 0.5708, 0.2507], ["H", 0.7644, 0.8232, 0.1888], ["H", 0.9926, 0.8033, 0.9333], ["H", 0.9042, 0.4506, 0.9075], ["H", 0.5984, 0.523, 0.8775], ["H", 0.3698, 0.9444, 0.887]]}, "structure_after_r2scan": {"lattice_angstrom": [[11.424, 0.0, 0.0], [-5.712, 9.894, 0.0], [0.0, 0.0, 26.737]], "sites_fractional": [["W", 0.2043, 0.6683, 0.0621], ["Se", 0.8696, 0.3346, 0.0005], ["Se", 0.8706, 0.3355, 0.1253], ["W", 0.3711, 0.0027, 0.0623], ["Se", 0.0374, 0.666, 0.9997], ["Se", 0.0384, 0.6689, 0.1247], ["W", 0.2028, 0.1681, 0.0625], ["Se", 0.8679, 0.8358, 0.0009], ["Se", 0.8754, 0.8364, 0.122], ["W", 0.3691, 0.5014, 0.0625], ["Se", 0.0373, 0.1696, 0.9996], ["Se", 0.0373, 0.1699, 0.1253], ["W", 0.5366, 0.8352, 0.0626], ["Se", 0.2037, 0.5014, 0.9996], ["Se", 0.2034, 0.5026, 0.1252], ["W", 0.5371, 0.3347, 0.0627], ["Se", 0.2052, 0.0032, 0.9993], ["Se", 0.2041, 0.0015, 0.1247], ["W", 0.7018, 0.6671, 0.0625], ["Se", 0.3702, 0.335, 0.0003], ["Se", 0.3695, 0.3344, 0.1251], ["W", 0.8709, 0.0048, 0.0623], ["Se", 0.5359, 0.668, 0.0001], ["Se", 0.535, 0.6674, 0.1251], ["W", 0.7026, 0.1685, 0.0629], ["Se", 0.3711, 0.8359, 0.9997], ["Se", 0.3698, 0.8353, 0.125], ["W", 0.8703, 0.502, 0.0627], ["Se", 0.5376, 0.1692, 0.9999], ["Se", 0.5363, 0.1682, 0.1257], ["W", 0.0401, 0.8351, 0.0612], ["Se", 0.7035, 0.5018, 1.0], ["Se", 0.7035, 0.5018, 0.1254], ["W", 0.0375, 0.3358, 0.0625], ["Se", 0.703, 0.0026, 0.0], ["Se", 0.7034, 0.0021, 0.125], ["Ga", 0.5379, 0.4522, 0.5125], ["N", 0.0954, 0.9438, 0.7994], ["Ga", 0.2457, 0.1958, 0.376], ["O", 0.716, 0.1699, 0.4715], ["Ga", 0.1377, 0.8734, 0.8595], ["Ga", 0.8479, 0.6788, 0.487], ["Ga", 0.7212, 0.3111, 0.5057], ["N", 0.0105, 0.216, 0.3235], ["O", 0.6748, 0.5875, 0.8591], ["Ga", 0.511, 0.2176, 0.582], ["N", 0.5018, 0.6893, 0.3895], ["Ga", 0.4406, 0.1499, 0.4574], ["O", 0.8951, 0.7772, 0.6661], ["O", 0.0161, 0.7071, 0.5066], ["Ga", 0.1519, 0.4651, 0.6066], ["Ga", 0.0349, 0.5274, 0.8269], ["Ga", 0.7077, 0.0905, 0.8041], ["N", 0.7091, 0.3134, 0.3753], ["Ga", 0.1078, 0.3625, 0.3693], ["O", 0.35, 0.827, 0.3576], ["O", 0.8891, 0.5557, 0.6243], ["O", 0.8496, 0.3547, 0.2709], ["Ga", 0.4678, 0.9505, 0.5073], ["O", 0.4246, 0.12, 0.6381], ["N", 0.4101, 0.487, 0.4839], ["N", 0.1569, 0.0069, 0.5016], ["Ga", 0.5298, 0.1896, 0.3469], ["N", 0.5809, 0.3379, 0.4724], ["O", 0.5734, 0.8485, 0.3045], ["O", 0.65, 0.6853, 0.7403], ["N", 0.0722, 0.2306, 0.5052], ["O", 0.1724, 0.5042, 0.5397], ["Ga", 0.2639, 0.928, 0.3715], ["N", 0.7418, 0.8196, 0.2256], ["O", 0.1605, 0.4174, 0.7215], ["O", 0.1116, 0.2022, 0.7639], ["N", 0.6984, 0.3394, 0.5752], ["Ga", 0.8366, 0.3651, 0.6215], ["Ga", 0.2508, 0.0543, 0.7602], ["O", 0.4668, 0.1072, 0.5273], ["Ga", 0.9059, 0.9317, 0.2654], ["O", 0.8287, 0.5951, 0.32], ["Ga", 0.1637, 0.8606, 0.534], ["Y", 0.0335, 0.589, 0.4434], ["O", 0.8887, 0.1367, 0.8093], ["Ga", 0.2309, 0.3411, 0.4744], ["O", 0.5755, 0.0485, 0.8494], ["N", 0.2812, 0.2279, 0.3049], ["Ga", 0.2957, 0.5131, 0.7757], ["Ga", 0.5622, 0.8554, 0.6279], ["N", 0.9563, 0.4371, 0.7608], ["O", 0.6296, 0.9684, 0.7496], ["O", 0.5229, 0.965, 0.2268], ["O", 0.6872, 0.8303, 0.6647], ["N", 0.8222, 0.8541, 0.3348], ["O", 0.7439, 0.2991, 0.6803], ["O", 0.158, 0.0354, 0.6967], ["Ga", 0.676, 0.5884, 0.7889], ["O", 0.5657, 0.8678, 0.4835], ["O", 0.4351, 0.9848, 0.4426], ["Ga", 0.4378, 0.511, 0.4125], ["Ga", 0.7718, 0.3732, 0.7451], ["O", 0.1688, 0.1361, 0.6047], ["Ga", 0.4334, 0.9106, 0.2884], ["O", 0.9859, 0.3865, 0.4061], ["O", 0.0774, 0.0799, 0.2385], ["O", 0.149, 0.4472, 0.8229], ["O", 0.5752, 0.321, 0.2944], ["N", 0.3646, 0.1277, 0.3902], ["Ga", 0.7085, 0.6815, 0.6752], ["Ga", 0.6183, 0.7277, 0.332], ["Y", 0.5677, 0.0879, 0.6911], ["Ga", 0.1955, 0.0368, 0.2762], ["N", 0.8876, 0.4782, 0.8696], ["O", 0.2444, 0.6303, 0.4414], ["O", 0.6549, 0.2015, 0.7697], ["N", 0.4174, 0.858, 0.6611], ["O", 0.1559, 0.603, 0.6428], ["O", 0.4527, 0.3437, 0.5711], ["N", 0.9617, 0.3095, 0.6006], ["Ga", 0.4559, 0.3474, 0.7548], ["O", 0.4367, 0.4856, 0.7849], ["Ga", 0.0257, 0.3074, 0.7774], ["Ga", 0.8668, 0.6299, 0.869], ["N", 0.4892, 0.5623, 0.2864], ["O", 0.911, 0.4199, 0.4997], ["Ga", 0.6515, 0.9265, 0.2429], ["Ga", 0.0519, 0.9298, 0.4422], ["O", 0.6803, 0.0475, 0.6243], ["Ga", 0.4631, 0.3882, 0.3086], ["O", 0.8871, 0.0059, 0.5653], ["Ga", 0.4357, 0.4172, 0.6303], ["Ga", 0.3108, 0.5516, 0.2747], ["O", 0.6498, 0.4414, 0.751], ["Ga", 0.0791, 0.0921, 0.5415], ["O", 0.8281, 0.5774, 0.4311], ["N", 0.3887, 0.1978, 0.7946], ["N", 0.7056, 0.614, 0.5338], ["O", 0.2854, 0.4339, 0.6283], ["N", 0.9776, 0.803, 0.8951], ["Y", 0.368, 0.6593, 0.511], ["O", 0.5363, 0.4494, 0.3763], ["Ga", 0.4729, 0.1022, 0.8153], ["Ga", 0.8741, 0.2199, 0.2851], ["O", 0.5592, 0.0537, 0.3324], ["Ga", 0.2364, 0.0348, 0.6321], ["Ga", 0.6976, 0.8662, 0.7334], ["Y", 0.5707, 0.9325, 0.3972], ["Ga", 0.912, 0.0389, 0.3623], ["O", 0.3027, 0.9711, 0.2979], ["O", 0.0315, 0.873, 0.2848], ["O", 0.8754, 0.9228, 0.7482], ["N", 0.2518, 0.3539, 0.4033], ["Ga", 0.1439, 0.2481, 0.2708], ["O", 0.2039, 0.4047, 0.2373], ["Ga", 0.0318, 0.7626, 0.7708], ["O", 0.3864, 0.3228, 0.6903], ["Ga", 0.9963, 0.0419, 0.7942], ["O", 0.8272, 0.0638, 0.2527], ["Y", 0.7219, 0.8432, 0.5233], ["Ga", 0.9409, 0.767, 0.3424], ["O", 0.7905, 0.0786, 0.3913], ["O", 0.3223, 0.9836, 0.8683], ["N", 0.3104, 0.8162, 0.5401], ["Ga", 0.7683, 0.4177, 0.3125], ["Ga", 0.8077, 0.2442, 0.4121], ["O", 0.8687, 0.8443, 0.4667], ["O", 0.8619, 0.6601, 0.7975], ["Ga", 0.2854, 0.7944, 0.6105], ["O", 0.9482, 0.0962, 0.6689], ["Ga", 0.669, 0.4302, 0.4118], ["Ga", 0.3111, 0.8137, 0.7209], ["O", 0.2885, 0.6609, 0.7522], ["O", 0.536, 0.7515, 0.5732], ["Ga", 0.0028, 0.3397, 0.5266], ["O", 0.1207, 0.7182, 0.822], ["O", 0.3177, 0.7135, 0.2574], ["N", 0.0809, 0.8152, 0.3949], ["Ga", 0.3236, 0.6641, 0.3796], ["O", 0.6221, 0.5337, 0.6376], ["Ga", 0.8644, 0.1133, 0.6126], ["O", 0.2162, 0.5269, 0.3354], ["O", 0.0668, 0.0636, 0.3958], ["N", 0.1535, 0.8555, 0.6086], ["N", 0.107, 0.73, 0.7134], ["Ga", 0.9655, 0.9528, 0.687], ["Y", 0.1668, 0.252, 0.6798], ["Ga", 0.11, 0.5565, 0.7159], ["Ga", 0.0235, 0.7182, 0.6502], ["O", 0.373, 0.9819, 0.7494], ["Ga", 0.7377, 0.5248, 0.5864], ["H", 0.2272, 0.6936, 0.2491], ["H", 0.7007, 0.72, 0.2341], ["H", 0.5235, 0.5717, 0.2504], ["H", 0.7638, 0.8264, 0.1885], ["H", 0.9865, 0.8044, 0.9327], ["H", 0.8879, 0.4385, 0.9035], ["H", 0.5955, 0.521, 0.8765], ["H", 0.3674, 0.9424, 0.8853]]}, "definitions": "The barrier for holes is the channel's valence edge less the insulator's, and that for electrons is the insulator's conduction edge less the channel's. By our own rule, the glass's valence edge passes over one filled level for every 20 anions, which in oxides usually puts it 0.2 to 0.7 eV under the highest, and with nitrogen can put it further. Its conduction edge passes over up to as many empty levels that are spread over fewer than ten atoms.", "run_times": ["r²SCAN and HSE06 on the channel in our DFT code, 2 runs (3 to 12 atoms): 24 to 45 s each on 16 vCPUs (AMD EPYC, Intel Xeon).", "melt, quench and vibrations of the glass with PET-MAD, 6 runs (122 atoms): 3,070 to 3,179 s each on 4 vCPUs (AMD EPYC).", "r²SCAN relaxation of the glass in our DFT code, 6 runs (122 atoms): 393 to 597 s each on 16 vCPUs (AMD EPYC).", "levels of the glass in our DFT code, once with HSE06 and twice with dielectric-dependent PBE0, 6 runs (122 atoms): 424 to 635 s each on 16 vCPUs (AMD EPYC).", "melt and quench of the film with PET-MAD, 16 runs (159 atoms): 1,515 to 3,329 s each on 4 vCPUs (AMD EPYC, Intel Xeon).", "relaxation of the sheet on the film with PET-MAD and D3, 16 runs (195 atoms): 482 to 819 s each on 4 vCPUs (AMD EPYC, Intel Xeon).", "r²SCAN+rVV10 relaxation of the stack in our DFT code, 16 runs (195 atoms): 88 to 171 s each on 16 vCPUs (AMD EPYC, Intel Xeon)."]}